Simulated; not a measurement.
{"formula": "LaPtSb", "space_group": "P3m1", "property": "orbital make-up of the electronic states", "method": {"name": "r²SCAN+rVV10, with Löwdin's projections of the states", "program": "our DFT code", "known_error": "In our tests on 61 crystals, our DFT code and VASP agreed within 0.05 eV on a centre and 1 point on a share nine times in ten, but another choice of orbitals often changes a share by 10 to 60% of itself, and typically moves a centre by 0.1 eV, or by 0.3 for an early metal's d and 0.7 for a metal's p."}, "notes": ["Our DFT code projects the states on free atoms' orbitals, made orthogonal by Löwdin's method, and our own script averages over energy, so counts and shares are approximate.", "A shell's centre is the mean energy of the middle 80% of its filled states, over all its element's atoms, and its marks are the means around their 10% and 90% points. Its count includes its share of the bonds, so a formally empty shell has one too.", "Energies are from the Fermi level, and states are counted down to −12 eV, or −17 for La 5d, Sb 5s and Sb 5p. A shell may have gaps between its marks, so its centre is a mean and needn't be a level. Weight in a distant band can pull a mark far out, and the centre too.", "Densities of states are of both spins, and are converged to about 5%, except beside narrow peaks and in dips. Those at the Fermi level are averaged over about 0.1 eV, so beside a steep edge they take in its tail.", "The rest of the states lies in shells that aren't named, such as most elements' outer s, or in no orbital, as between the atoms. Most metals' empty p shells aren't projected on, so their neighbours' counts and shares take in part of that weight.", "The d shell of La is wide enough to take in part of the neighbours' states, so its weight in the filled states and at the Fermi level can be too high.", "The f shell of La is empty in the free atom, so its count is mixed in from other states, and its weight in the filled states and at the Fermi level depends much on the projection.", "These states are calculated without spin–orbit coupling, which would split Pt 5d and Sb 5p."], "caution": "The crystal's structure or ground state is in some doubt; see the notes after the results.", "values": {"filled_shells": {"La 5d": {"electrons_per_atom": 2.0, "centre_eV": -2.75, "lower_mark_eV": null, "upper_mark_eV": -0.5}, "La 4f": {"electrons_per_atom": 0.2, "centre_eV": -1.9, "lower_mark_eV": -4.6, "upper_mark_eV": -0.4}, "Pt 5d": {"electrons_per_atom": 9.1, "centre_eV": -3.35, "lower_mark_eV": -4.8, "upper_mark_eV": -1.8}, "Sb 5s": {"electrons_per_atom": 1.5, "centre_eV": -9.96, "lower_mark_eV": -10.5, "upper_mark_eV": -5.5}, "Sb 5p": {"electrons_per_atom": 3.6, "centre_eV": -3.18, "lower_mark_eV": -5.6, "upper_mark_eV": -0.8}}, "states_at_the_fermi_level_per_eV_per_atom": 0.41, "mean_states_per_eV_per_atom_in_ranges_from_the_fermi_level": {"−1.5 to 0 eV": 0.6, "−0.3 to 0 eV": 0.25, "0 to 0.3 eV": 0.4, "0 to 1.5 eV": 0.44}, "shares_at_the_fermi_level_percent": {"La 5d": 54, "Sb 5p": 13, "Pt 5d": 7, "La 4f": 4, "Sb 5s": 1, "the rest": 21}, "states_at_the_fermi_level_per_eV_per_atom_of_its_element": {"La 5d": 0.66, "La 4f": 0.049, "Pt 5d": 0.084, "Sb 5s": 0.008, "Sb 5p": 0.16}}, "structure": {"cell": {"a": 4.55, "c": 4.227}, "sites": [["La", "1a", 0, 0, 0], ["Pt", "1b", "1/3", "2/3", 0.4588], ["Sb", "1c", "2/3", "1/3", 0.5103]], "relaxed_in": "r²SCAN+rVV10", "starting_structure": "a calculated one from the Alexandria database"}, "ground_state": {"method": "r²SCAN+rVV10", "program": "our DFT code", "energy_above_hull_meV_per_atom": 14, "magnetic_order": "none"}, "notes_on_the_results": {"notes": ["Part of La 5d lies far down, among the s bands, which pull its lower mark down to −7.5 eV, so that isn't given as a value.", "Within 1.5 eV of the Fermi level the density of states, per eV and atom and averaged over about 0.1 eV, is highest (0.91) at −1.40 eV. Within 1.5 eV of the Fermi level it is lowest (0.049) at the upper end of that range.", "The remaining notes are on the crystal's structure and ground state.", "The crystal lies 14 meV per atom above another structure of this formula, one built by analogy with a form of PrPtSb, in space group P6_3mc."]}, "run_times": {"this_property": ["Our DFT code, r²SCAN+rVV10 single point with density of states (3 atoms, 9×9×9 k-mesh, 4,624-point k-mesh for the density of states): 49 s on 4 vCPUs (Intel Xeon)."]}}